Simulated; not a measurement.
{"formula": "CaRuO3", "space_group": "R-3", "property": "relaxed structure and formation energy", "method": {"name": "r²SCAN", "program": "dft", "known_error": "On oxides and halides in our tests, it missed measured formation enthalpies by 0.07 eV per atom and volumes by 1% on average. Its competing phases and elements may have used any of our builds. Put on one zero, their energies agreed within 0.13 meV per atom in nine of ten, but about one magnetic run in fifty ended in another state."}, "notes": ["A learned potential took the relaxation's first steps, and DFT finished it. No distortion of lower symmetry was looked for, except any that an order of spins or orbitals brings, so the crystal may be unstable against one.", "The hull is built from a list of measured and predicted phases of these elements, in the same method. Most of those were relaxed by a learned potential and then loosely by DFT, which in a few left the potential's cell as it was.", "In our tests the cohesive energies of 22 transition metals missed by 0.4 eV per atom on average, and a compound carries its elements' errors in proportion.", "The formation energy is relative to fcc Ca, hcp Ru and O₂ molecules.", "The calculation leaves out spin–orbit coupling, which is strong on Ru, and can change or remove the moments, and with them the order and any gap.", "r²SCAN can choose the wrong magnetic order, or give one to a crystal that really has none."], "caution": "Some of these results are doubtful; see the notes after them.", "values": {"formation_energy_eV_per_atom": -1.987, "energy_above_hull_meV_per_atom": 89, "cohesive_energy_eV_per_atom": 5.37, "band_gap_eV": 0.63, "gap_is_direct": false, "least_direct_gap_eV": 0.64, "density_g_per_cm3": 5.03, "volume_Å3_per_atom": 12.5, "magnetic_order": "antiferromagnetic", "kind_of_order_is_decided_in_this_method": false, "net_moment_μB_per_formula_unit": 0.0, "dimensions_of_bonding": 3, "is_polar": false, "nearest_neighbours_Å": {"Ru–O": 2.0, "Ca–O": 2.28}, "neighbours": {"Ca": "6 O (3 at 2.28 and 3 at 2.44 Å) [CaO₆ octahedron, angles 71 to 105°]", "Ru": "6 O (3 at 2.00 and 3 at 2.02 Å) [RuO₆ octahedron, angles 78 to 97°]", "O": "2 Ru at 2.00 and 2.02 Å (102° apart) and 2 Ca at 2.28 and 2.44 Å"}, "shortest_distances_of_other_pairs_Å": {"Ca–Ru": 2.98, "Ru–Ru": 3.13, "Ca–Ca": 3.25}, "lowest_mixture_of_other_formulas": [{"formula": "Ca3Ru2O7", "space_group": "Cmc2_1", "share_of_atoms": 0.8, "formation_energy_eV_per_atom": -2.258, "structure_is_from": "the Materials Project"}, {"formula": "RuO2", "space_group": "P4_2/mnm", "share_of_atoms": 0.2, "formation_energy_eV_per_atom": -1.193, "structure_is_from": "the Materials Project"}], "energy_above_that_mixture_meV_per_atom": 59}, "measured": ["Measured on CaRuO3 (Pnma): band gap 0 eV (a metal, no gap).", "Measured on CaRuO3 (Pnma): volume 11.29 Å³/atom (diffraction)."], "structure": {"cell": {"a": 5.417, "c": 14.753}, "sites": [["Ca", "6c", 0, 0, 0.1364], ["Ru", "6c", 0, 0, 0.3383], ["O", "18f", 0.013, 0.3907, 0.9262]], "relaxed_in": "r²SCAN", "before_relaxation": {"source": "a calculated one from the Open Quantum Materials Database", "space_group": "R-3", "cell": {"a": 5.418, "c": 14.784}, "sites": [["Ca", "6c", 0, 0, 0.1362], ["Ru", "6c", 0, 0, 0.3401], ["O", "18f", 0.0158, 0.3843, 0.9261]]}}, "notes_on_the_results": {"notes": ["Through its 6 O, Ca shares a face with 1 Ru, edges with 3 Ca, and corners with 9 Ru. Through its 6 O, Ru shares a face with 1 Ca, edges with 3 Ru, and corners with 9 Ca.", "The crystal lies 89 meV per atom above another structure of this formula, a measured one (COD 1533864) in space group Pnma. That structure has a formation energy of −2.075 eV per atom and 11.3 Å³ per atom, and is listed with 20 atoms in its primitive cell. On its own mesh of k-points, that structure's gap is zero in r²SCAN (a full calculation may find another magnetic order, and a gap that differs by about 1 eV).", "The magnetic order is undecided, since the states that were compared may fill their orbitals differently.", "The band gap is indirect, from a point near k = (0.18, −0.17, 1.5) to a point near k = (0, 0, 1). The least direct gap lies at the zone-boundary point k = (0, 0, 1.5). Here k is in the reciprocal axes of the conventional cell.", "Without a U, the gap in r²SCAN of a compound with moments on an open d shell can be several times too narrow."]}, "run_times": {"relaxation_and_ground_state": ["The learned potential PET-MAD, first guess at the structure, which DFT may not use (10 atoms): 14 s on 4 vCPUs (AMD EPYC).", "r²SCAN single point, 5 runs (10 atoms): from 7 s (6×6×6 k-mesh, light settings) to 13 s (6×6×6 k-mesh, spin-polarised, light settings) on 4 vCPUs (AMD EPYC), summing to 49 s.", "r²SCAN single point, 12 runs (spin-polarised): from 6 s to 14 s (both of those: 20 atoms, 108 k-points, light settings) on 16 vCPUs (AMD EPYC), summing to 2.1 min.", "r²SCAN relaxation, 3 runs (spin-polarised): from 13 s (10 atoms, 7×7×7 k-mesh, 6 steps) to 20 s (20 atoms, 72 k-points, 7 steps) on 16 vCPUs (AMD EPYC), summing to 46 s.", "r²SCAN single point with band energies, 2 runs (10 atoms, 7×7×7 k-mesh, spin-polarised): 14 s (bands at 40 k-points) and 19 s (bands at 174 k-points) on 16 vCPUs (AMD EPYC).", "Together these used 59 vCPU-minutes."]}}